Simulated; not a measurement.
{"formula": "BiSc6Se4", "space_group": "Cmcm", "property": "electric field gradients and quadrupole couplings", "method": {"name": "r²SCAN", "program": "dft", "known_error": "In our tests on 74 crystals, 83 quadrupole couplings of various elements lay typically 10% from the measured ones, and within 25% four times in five, though small ones can be far off."}, "notes": ["The gradients are for atoms at rest. Vzz is the tensor's principal value of largest size. A coupling is the size of eQVzz/h, for the isotope's tabulated quadrupole moment Q (Stone, IAEA, INDC(NDS)-0833, 2021, and for Bi arXiv:2503.19488). A site's number counts its element's sites in the structure's order. The gradients are calculated with harder PAW data than usual, which can change the gradients at elements other than Bi by about a tenth.", "Spin–orbit coupling is left out, which can move the gradients at and beside Bi. In our tests it moved some heavy elements' by next to nothing, and Bi's in Bi₂Se₃ by over half."], "caution": "Some of these results are doubtful; see the notes after them.", "values": {"sites": {"Bi": {"Vzz_1e21_V_per_m2": -22.4, "asymmetry": 0.9, "Vzz_axis": "along a", "isotope": "209Bi", "quadrupole_coupling_size_MHz": 229, "highest_NQR_line_MHz": 35.5}, "Sc1": {"Vzz_1e21_V_per_m2": -1.7, "asymmetry": 0.02, "isotope": "45Sc", "quadrupole_coupling_size_MHz": 9.02, "highest_NQR_line_MHz": 1.93}, "Sc2": {"Vzz_1e21_V_per_m2": 1.49, "asymmetry": 0.8, "isotope": "45Sc", "quadrupole_coupling_size_MHz": 7.94, "highest_NQR_line_MHz": 1.59}, "Sc3": {"Vzz_1e21_V_per_m2": 1.2, "asymmetry": 0.2, "isotope": "45Sc", "quadrupole_coupling_size_MHz": 6.4, "highest_NQR_line_MHz": 1.37}, "Sc4": {"Vzz_1e21_V_per_m2": -1.5, "asymmetry": 0.02, "isotope": "45Sc", "quadrupole_coupling_size_MHz": 7.96, "highest_NQR_line_MHz": 1.71}, "Se1": {"Vzz_1e21_V_per_m2": -3.09, "asymmetry": 0.21}, "Se2": {"Vzz_1e21_V_per_m2": -1.71, "asymmetry": 0.97}}}, "structure": {"cell": {"a": 3.88, "b": 12.627, "c": 19.507}, "sites": [["Bi", "4c", 0, 0.1736, 0.25], ["Sc", "4a", 0, 0, 0], ["Sc", "4c", 0, 0.8507, 0.25], ["Sc", "8f", 0, 0.2681, 0.0958], ["Sc", "8f", 0, 0.453, 0.6633], ["Se", "8f", 0, 0.0877, 0.6232], ["Se", "8f", 0, 0.3586, 0.5387]], "relaxed_in": "r²SCAN", "starting_structure": "a calculated one from the Alexandria database"}, "ground_state": {"method": "r²SCAN", "program": "dft", "energy_above_hull_meV_per_atom": 45, "magnetic_order": "none"}, "notes_on_the_results": {"notes": ["By Löwdin's projections, Bi's p orbital along the axis of Vzz holds 1.35 electrons, and the two across it 1.35 each on average. These counts move charge from anions to cations, so they compare only between sites with like neighbours, and to about 0.03 electron. In our tests an imbalance of under 0.2 electron followed the gradient poorly.", "At Sc1, Sc2, Sc3, Sc4, Se1 and Se2, a coarser mesh of k-points may change the gradient by up to a quarter, or by 0.04 × 10²¹ V/m² where it is small.", "Where the asymmetry is near 1, Vzz's sign and axis say little."]}, "run_times": {"this_property": ["r²SCAN single point with electric field gradients, 2 runs (22 atoms, 800 eV cutoff): 94 s (216 k-points) and 2.0 min (480 k-points) on 16 vCPUs (AMD EPYC).", "r²SCAN single point (22 atoms, 216 k-points): 44 s on 16 vCPUs (AMD EPYC).", "Together these used 69 vCPU-minutes."]}}